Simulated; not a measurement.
{"formula": "LiNb3O8", "space_group": "Cmcm", "property": "point defect", "of": {"defect": "Cl on O's site", "site": ["O", "4c", 0, 0.9208, 0.25]}, "method": {"name": "HSE06 supercell at one k-point, with the atoms held where r²SCAN left them after a search in PBEsol, and corrected for its size", "program": "VASP 6.6.1, with our DFT code for the band gap and the permittivities, and pydefect 0.10.1 for the correction"}, "notes": ["Only the nearest neighbours are listed, so longer bonds may be left out.", "A shallow level's depth isn't the hybrid's own, since the model takes its mass and permittivity from the study in r²SCAN. In such a compound of Nb, HSE06's gap may be too wide as well as too narrow, and the levels' depths err with it.", "The remaining notes are on the crystal's structure and ground state.", "In a wide-gap oxide of Ti, V, Nb, Ta, Mo or W, the gap in r²SCAN is typically 0 to 15% below the measured edge of absorption, by our tests."], "caution": "Some of these results are doubtful; see the notes after them.", "structure": {"cell": {"a": 3.804, "b": 20.675, "c": 8.832}, "sites": [["Li", "4c", 0, 0.0139, 0.25], ["Nb", "4c", 0, 0.2596, 0.25], ["Nb", "8f", 0, 0.1274, 0.5562], ["O", "4c", 0, 0.788, 0.25], ["O", "4c", 0, 0.9208, 0.25], ["O", "8f", 0, 0.0645, 0.0746], ["O", "8f", 0, 0.2039, 0.0919], ["O", "8f", 0, 0.3469, 0.0909]], "relaxed_in": "r²SCAN", "starting_structure": "a guess, made by putting other elements into another crystal's structure, and relaxing or resizing it with learned potentials"}, "values": {"host_band_gap_eV": 4.15, "stable_charges": [1, 0], "further_charges_may_be_stable": true, "transition_levels": [{"charges": "+1/0", "above_valence_band_eV": 4.08, "below_conduction_band_eV": 0.07, "kind": "shallow donor"}]}, "ground_state": {"method": "r²SCAN", "program": "our DFT code", "energy_above_hull_meV_per_atom": 36, "magnetic_order": "none"}, "notes_on_the_results": {"notes": ["Charges from +1 to −1 were calculated, in a supercell of 72 atoms whose images lie 9.6 Å apart. There, at one mean-value k-point, away from Γ, VASP relaxed twelve defect structures with PBEsol, and then, with r²SCAN, the best at each charge that the defect held. A relaxation stops, often at its first step in the second functional, once it is predicted to gain under 4 meV more in the first or 8 meV in the second, and that gain is counted. One that runs out of steps may have up to 50 meV left. The size correction (after Kumagai and Oba) uses a static permittivity of 7 to 22 by axis. Of three sites it is on the one that is lowest at a charge of +1, by 0.00 and 2.87 eV in PBEsol. Its other charges were started only there, and on another site its levels may differ. Of the five sites that O has, only three were calculated.", "VASP then ran HSE06 on two of the defect's structures and on the perfect cell, with the atoms held. Those are the states that were stable in r²SCAN or might become so, and the hybrid hasn't tested any other charge. The valence-band top is the perfect cell's highest level, moved by r²SCAN's step from its k-point to the true top, and the gap of 4.1 eV is HSE06's by our DFT code.", "As the Fermi level rises through the gap, the defect's charge goes from +1 to 0. (+1/0) is shallow: no deeper state of its electron was found, and a hydrogen-like model with a calculated band mass of 1 free-electron masses binds it by roughly 0.069 eV. No negative state was found to be stable in the gap (but no starting structure put a second electron into the first one's distortion).", "Counting from the valence-band top, the study from r²SCAN's energies, in the same gap, has (+1/0) at 3.98 eV. That study's energy at a charge of 0 isn't plain r²SCAN's, whose self-interaction tends to spread a carrier. The trapped electron's energy is taken from its orbital, as calculated in the same structure without that carrier.", "At a charge of +1, it has 1 Li at 2.45 Å, 2 Nb at 2.52 Å and 2 O at 2.90 Å, where O had 1 Li at 1.92 Å and 2 Nb at 1.98 Å, and lies 0.5 Å off the site, and one Li atom has moved 1.4 Å away from the defect's site.", "At a charge of 0, HSE06 leaves a force of 1.6 eV/Å, net of any in the perfect cell, on an atom of a localised state that misses being stable by 0.02 eV, so that state might gain up to some tenths of an eV by relaxing.", "At a charge of −1 the extra electrons spread widely from each of the search's usual starting structures that settled in PBEsol, whose conduction band lies too low. So four distorted starting structures were relaxed again at a k-point where that band lies 0.33 eV higher. None gave a settled structure with those electrons localised in the gap. A DX centre isn't ruled out.", "The remaining notes are on the crystal's structure and ground state.", "The crystal lies 36 meV per atom above another structure of this formula, a measured one (COD 9015591) in space group P2_1/c."], "on_the_method": {"known_error": "Twenty donors' levels were 0.13 eV from measured ones on average, but the eight deeper than 0.1 eV were 0.3 off and the worst 1.2."}}, "run_times": {"this_property": ["Our DFT code, r²SCAN single point (24 atoms, 36 k-points): 11 s on 4 vCPUs (AMD EPYC).", "Our DFT code, HSE06 single point with band energies (24 atoms, 36 k-points, bands at 1 k-point): 84 s on 16 vCPUs (AMD EPYC).", "Our DFT code, r²SCAN single point with band energies (24 atoms, 80 k-points, bands at 4 k-points): 22 s on 4 vCPUs (AMD EPYC).", "Our DFT code, r²SCAN DFPT Γ-point phonons, permittivity and Born charges with their ground state (24 atoms, 36 k-points, further k-points of its own for the field's response): 49 s on 16 vCPUs (AMD EPYC).", "pydefect, finite-size charge corrections, 15 runs: 2 to 3 s each on 4 vCPUs, summing to 38 s.", "Its runs, timed or not, include those on the perfect crystal, and the semilocal search for the defect's structures."]}}